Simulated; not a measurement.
{"formula": "Sc4Pt2Ga", "space_group": "R-3m", "property": "electric field gradients and quadrupole couplings", "method": {"name": "r²SCAN", "program": "dft", "known_error": "These runs use's own PAW data, which differ from the ground state's."}, "notes": ["The gradients are for atoms at rest. Vzz is the tensor's principal value of largest size. A coupling is the size of eQVzz/h, for the isotope's tabulated quadrupole moment Q (Stone, IAEA, INDC(NDS)-0833, 2021). A site's number counts its element's sites in the structure's order.", "Spin–orbit coupling is left out, which can move the gradients at and beside Pt. In our tests it moved some heavy elements' by next to nothing, and Bi's in Bi₂Se₃ by over half.", "We haven't compared a gradient at Pt with measurement, so the known error doesn't cover it."], "caution": "Some of these results are doubtful; see the notes after them.", "structure": {"cell": {"a": 4.612, "c": 22.551}, "sites": [["Sc", "6c", 0, 0, 0.1284], ["Sc", "6c", 0, 0, 0.3808], ["Pt", "6c", 0, 0, 0.2509], ["Ga", "3a", 0, 0, 0]], "relaxed_in": "r²SCAN", "starting_structure": "a calculated one from the Alexandria database"}, "values": {"sites": {"Sc1": {"Vzz_1e21_V_per_m2": -2.93, "asymmetry": 0.0, "isotope": "45Sc", "quadrupole_coupling_size_MHz": 15.6, "highest_NQR_line_MHz": 3.34}, "Sc2": {"Vzz_1e21_V_per_m2": 2.38, "asymmetry": 0.0, "isotope": "45Sc", "quadrupole_coupling_size_MHz": 12.7, "highest_NQR_line_MHz": 2.72}, "Pt": {"Vzz_1e21_V_per_m2": -1.54, "asymmetry": 0.0, "Vzz_axis": "along c (towards a neighbouring Sc)"}, "Ga": {"Vzz_1e21_V_per_m2": -0.62, "asymmetry": 0.0, "isotope": "69Ga", "quadrupole_coupling_size_MHz": 2.58, "highest_NQR_line_MHz": 1.29}}}, "ground_state": {"method": "r²SCAN", "program": "dft", "energy_above_hull_meV_per_atom": 53, "magnetic_order": "none"}, "notes_on_the_results": {"notes": ["By Löwdin's projections in the DFT code, Pt's d orbitals hold 8.96 electrons, and dxy + dx²−y² − (dxz + dyz)/2 − dz² is 0.00, with z along the axis of Vzz. These counts move charge from anions to cations, so they compare only between sites with like neighbours, and to about 0.03 electron. A positive imbalance makes Vzz more positive, but uneven p orbitals, which aren't counted, often outweigh it.", "The gradient at Pt is what is left of large parts that cancel.", "At Sc1, Sc2 and Ga, a coarser mesh of k-points may change the gradient by up to a quarter, or by 0.04 × 10²¹ V/m² where it is small."]}, "run_times": {"this_property": ["r²SCAN single point with electric field gradients (7 atoms, 2,916 k-points): 1.7 min on 4 vCPUs (Intel Xeon).", "r²SCAN single point with electric field gradients on a coarser k-mesh as a check (7 atoms, 1,372 k-points): 67 s on 4 vCPUs (Intel Xeon).", "r²SCAN single point (7 atoms, 864 k-points): 29 s on 4 vCPUs (AMD EPYC).", "Together these used 13 vCPU-minutes."]}}